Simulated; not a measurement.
{"film": "amorphous In–Ga–Zn oxide (In:Ga:Zn = 1:4:1)", "defect": "two H in an oxygen vacancy", "method": "Plane-wave PAW DFT in VASP 6.6.1, with the potentials In_d, Ga_d_GW, Zn, O and H, at 450 eV, in a periodic amorphous cell of about 72 metal atoms, made self-consistent at the one k-point (¼, ¼, ¼). Each run begins with a rough one in PBEsol, which in a charged cell gives a BRMIX warning, as it starts from neutral atoms. Every run is a single point at a structure that r²SCAN relaxed in our DFT code, in a cell that a learned potential had quenched. A defect's structure is a minimum from a search about one site. It needn't be the lowest there, nor its charge the stable one. The cell has one defect for about 100 O, and a uniform background cancels any charge. Its O are matched to the perfect film's by the least movement, which also names any vacant site, and a distance from the defect is from the nearest of that site and its H. r²SCAN and LAK are meta-GGAs, and HSE06 is a screened hybrid. A shift is a core electron's binding energy, as XPS sees it, less its element's mean in the perfect cell. An initial-state shift has no hole, and is that of the depth of r²SCAN's 1s level, for the metals too. A shift with the hole comes from the cost in total energy of taking an electron from one atom's O 1s, In 3d, Ga 2p or Zn 2p shell and out of the cell, while the valence electrons relax, without spin, and the atoms and the other core electrons are held. That cost less the 1s level's depth is set against its mean over eight O, or two atoms of that metal, drawn at random from the perfect cell, and the difference is added to the initial-state shift. A defect's cell is aligned with the perfect one on the levels of the half of the atoms that lie furthest from the defect. The atoms described are any hydroxyl's O, the nearest metal to any H on metal and, where electrons are trapped, the nearby metal or pair of metals whose spheres gain most s electrons in r²SCAN. Beside an H, those must also match the metals that hold the electrons in our DFT code. If that leaves no O or no metal, the most changed one is added, which is that within 4 Å whose 1s level the defect moves most, up or down. In, Ga and Zn count as bonded to O within 2.65, 2.35 and 2.5 Å, and to H within 2.45, 2.2 and 2.25, and H to O within 1.3.", "film's_making": "The film is modelled by 8 cubic, periodic and stoichiometric cells of 174 atoms, with no surface and no hydrogen of their own. A learned potential cooled each from a melt, at 10 K/ps from 1,900 to 700 K, at no pressure. r²SCAN relaxed the cells to zero pressure, though a cube keeps a shear stress of about 1 GPa, and aged them: it put a vacancy (neutral, and +2) or a proton at each O, or a hydride beside each metal atom, relaxed, undid that and relaxed again, and kept any form that was over 0.04 eV lower with no O–O or metal–metal bond. A wider search can still find lower ones. A sputtered or ALD film isn't made so, and its structure may differ.", "known_errors": "An initial-state shift can have the wrong sign beside a defect: in our first 450 or so defects, r²SCAN's hole added 0.4 to 1.0 eV at a hydroxyl, and took 0.3 to 1.0 eV from a metal with trapped electrons, 0.2 ± 0.1 from a hydride's metal and 0.1 ± 0.2 from an O beside a vacancy. Beside a charged defect that was alone, with no free carriers, the shifts would be roughly 0.2 eV higher for each positive charge and lower for each negative one, which can be 100% of them, and that isn't added. The few drawn atoms leave the zero of the shifts with a hole unsure by about 0.04 eV, or 8% of a shift of 0.5 eV. In five defects' cells, a cutoff of 600 eV or four k-points moved r²SCAN's shifts by at most 0.01 eV, or 2% of their mean size. Between gases, such shifts were within about 5% of those of PySCF with all electrons, though each metal had only two or three gases. No larger cell was tried, and no second code has repeated a film.", "lab_check": "Against hydroxyls' measured O 1s shifts in eight crystalline hydroxides and oxyhydroxides, r²SCAN's were 14% (0.16 eV) off on average, mostly too small, which passes our bar of 25%. LAK's and HSE06's were 12% off. In amorphous InGaZnO₄, ZnGa₂O₄ and ZnAl₂O₄, seven separations of O 1s from a metal's line, less the same in that metal's own oxide, were 92% (0.23 eV) off in r²SCAN, which misses that bar, though the sources themselves scatter by 0.1 to 0.3 eV. The shifts of metal–metal bonds in GaSe and InSe had the right sign and were 33% too small, but are too few for a test. No shift at a vacancy or a hydride was checked.", "series": "XPS shifts: pairs of H in oxygen vacancies in amorphous In–Ga–Zn oxide (In:Ga:Zn = 1:4:1)", "cell": {"name": "cell 8, site 91", "atoms_with_no_defect": "In12 Ga48 Zn12 O102", "side_Å": 12.8, "film's_density_g/cm³": 5.53}, "charge": "0", "hydrogen_is": "two H on metals", "metals_about_the_vacant_site_in_the_perfect_film": "InGaZn", "atoms_within_4_Å_of_the_defect_or_described_below,_by_their_numbers_in_this_cell,_xyz_in_Å": "the vacant site: 0.52 0.03 -0.24; H 173: 0.00 0.00 0.00; H 174: 2.17 -0.06 -0.62; Ga 19: -0.78 0.91 -1.01; In 0: 2.29 0.85 0.90; Zn 63: 0.57 -1.47 -1.66; Ga 15: 3.82 -1.72 -0.13; O 159: 2.73 1.54 -2.32; O 74: 2.10 -2.49 -0.71; O 87: 0.03 0.23 -2.65; O 140: 3.71 -0.65 1.35; Ga 49: 3.80 0.10 -2.69; O 129: -1.97 0.94 1.65; O 101: -2.52 0.34 -1.17; O 97: 4.82 -0.76 -1.38; O 134: -1.28 -1.40 2.13; Ga 57: -0.67 0.23 2.80; O 147: 2.10 2.78 -0.06; O 158: -1.15 -2.42 -1.11; O 145: 1.15 0.44 2.64; O 150: -0.99 2.70 -0.53; O 127: 2.79 -1.34 -3.28; Ga 56: -2.75 -1.45 -1.50; Ga 55: 1.15 1.50 -3.54; Ga 23: -3.00 -0.73 1.57; Ga 30: 3.39 3.16 -1.60; Ga 21: -2.30 2.62 0.90; Ga 37: 2.41 -3.28 -2.71; O 131: -3.33 -1.97 0.29; O 113: 3.45 2.18 2.32; O 90: 0.69 -2.76 -3.14", "atoms": [{"line": "O 1s of atom 87", "is": "the most changed O within 4 Å", "neighbours_(and_how_many_O_each_metal_has)": "Ga at 1.92 Å (5 O), Ga at 1.95 Å (3 O), Zn at 2.04 Å (4 O), Ga at 2.14 Å (6 O)", "from_the_defect_Å": 2.47, "in_the_perfect_film": "Ga at 1.89 Å (4 O), Ga at 1.94 Å (4 O), Ga at 2.00 Å (6 O), Zn at 2.26 Å (5 O)", "moved_from_there_Å": 0.23, "initial-state_shift_in_r²SCAN_eV": 0.66, "of_which_the_change_from_the_perfect_film_eV": 0.41, "shift_with_the_hole_eV": {"r²SCAN": 0.51, "LAK": 0.52, "HSE06": 0.5}}, {"line": "Ga 2p of atom 19", "is": "the nearest metal to an H on metal", "neighbours": "O at 1.84, 1.86 and 1.95 Å; H at 1.56 Å; nearest metal Zn at 2.81 Å", "from_the_defect_Å": 1.56, "in_the_perfect_film": "O at 1.82, 1.85, 1.87 and 1.94 Å; nearest metal Zn at 2.77 Å", "moved_from_there_Å": 0.22, "initial-state_shift_in_r²SCAN_eV": 0.3, "of_which_the_change_from_the_perfect_film_eV": 0.24, "shift_with_the_hole_eV": {"r²SCAN": 0.14, "LAK": 0.14, "HSE06": 0.12}}, {"line": "In 3d of atom 0", "is": "the nearest metal to an H on metal", "neighbours": "O at 2.12, 2.13, 2.16 and 2.27 Å; H at 1.77 Å; nearest metal Ga at 3.17 Å", "from_the_defect_Å": 1.77, "in_the_perfect_film": "O at 2.08, 2.08, 2.14, 2.23, 2.38 and 2.39 Å; nearest metal Zn at 3.24 Å", "moved_from_there_Å": 0.26, "initial-state_shift_in_r²SCAN_eV": 0.24, "of_which_the_change_from_the_perfect_film_eV": 0.23, "shift_with_the_hole_eV": {"r²SCAN": 0.03, "LAK": 0.03, "HSE06": 0.03}}], "other_atoms_within_4_Å": {"columns": "the atom (and its neighbours), its distance from the defect in Å, its initial-state shift in r²SCAN, and the change in that from the perfect film, in eV", "rows": ["Zn 63 (4 O, was 5 O) 2.07 0.40 0.51", "Ga 15 (4 O) 2.40 0.07 0.10", "O 159 (Ga3, was InGa2) 2.40 0.03 0.18", "O 74 (InGa2Zn) 2.43 0.71 0.13", "O 140 (InGaZn) 2.57 -0.43 -0.28", "Ga 49 (4 O) 2.64 0.02 0.16", "O 129 (Ga3) 2.74 0.10 0.11", "O 101 (InGa2) 2.80 -0.13 0.04", "O 97 (InGa2) 2.85 0.04 0.27", "O 134 (Ga3) 2.85 -0.21 0.08", "Ga 57 (4 O) 2.89 -0.08 0.18", "O 147 (InGa2, was InGa3) 2.90 0.20 0.01", "O 158 (Ga2Zn) 2.90 -0.17 0.13", "O 145 (InGa2) 2.92 0.54 0.35", "O 150 (Ga3) 2.92 0.36 0.04", "O 127 (Ga3) 3.02 -0.12 0.04", "Ga 56 (5 O) 3.45 -0.17 0.08", "Ga 55 (5 O, was 4 O) 3.46 0.19 -0.05", "Ga 23 (5 O) 3.47 -0.08 0.08", "Ga 30 (5 O) 3.58 0.23 0.12", "Ga 21 (4 O) 3.60 0.08 0.03", "Ga 37 (6 O) 3.85 -0.03 0.02", "O 131 (Ga3) 3.88 -0.77 -0.02", "O 113 (InGa2Zn) 3.91 0.38 0.04", "O 90 (Ga2Zn) 3.98 -0.76 -0.10"]}, "initial-state_shifts_in_r²SCAN_of_the_cell's_101_O": {"mean_change_from_the_perfect_film_of_the_16_within_4_Å_eV": 0.09, "greatest_eV": {"here": 0.73, "at_the_same_sites_in_the_perfect_film": 0.79}, "number_over_+0.8_eV": {"here": 0, "at_the_same_sites_in_the_perfect_film": 0}}, "mean_seconds_for_one_hole_on_16_vCPUs,_with_the_last_two_starting_from_r²SCAN's_orbitals": {"the start in PBEsol": 247, "r²SCAN": 437, "LAK": 460, "HSE06": 2686}, "run_times": ["r²SCAN ground state, with core levels and field gradients, in VASP, 2 runs (174 to 175 atoms): 552 to 799 s each on 16 vCPUs (AMD EPYC, Intel Xeon).", "single points with a core hole in r²SCAN, then LAK, then HSE06, in VASP, 3 runs (175 atoms): 2,851 to 5,146 s each on 16 vCPUs (AMD EPYC, Intel Xeon).", "LAK ground state, with core levels and field gradients, in VASP (175 atoms): 715 s on 16 vCPUs (Intel Xeon).", "HSE06 ground state, with core levels and field gradients, in VASP (175 atoms): 3,051 s on 16 vCPUs (AMD EPYC)."]}